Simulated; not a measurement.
{"formula": "Y4SbAsTe2", "space_group": "P2/m", "property": "optical response and colour of a metal", "method": {"name": "r²SCAN+rVV10", "program": "dft", "known_error": "In our tests on 21 metals, its reflectance near 633 nm missed the measured one by 4 percentage points in the median, but by 19 to 28 in copper, TiN and AuAl₂, and in an earlier test by 38 in VN."}, "notes": ["The spectrum is that of independent particles, without local fields or spin–orbit coupling. The free electrons' damping isn't calculated, but taken as 0.1 eV. The transitions between bands are smeared by 0.1 eV, and their lifetimes, which would smooth peaks and dips, are left out.", "A reflectance is a flat surface's at normal incidence, and the colour is that of its mirror reflection in daylight. They and ε are means over polarisations. The film is free-standing and has that mean ε, and the sunlight is AM1.5G. The sphere is far smaller than the wavelength, and a value for a range is a mean over photon energy.", "The lowest plasmon is taken as the first energy at which ε₁ rises through zero with an ε₂ under 2, or under 5 if that zero is sharp. The strongest peak of energy loss can lie far higher."], "values": {"unscreened_plasma_energy_of_free_electrons_eV": 3.85, "least_unscreened_plasma_energy_over_polarisations_eV": 3.44, "polarisation_of_plasmon_and_onset": "in the direction in which the crystal conducts best", "lowest_plasmon_eV": 1.45, "interband_onset_eV": null, "width_of_clear_window_above_plasmon_eV": 0.0, "reflectance_percent": {"450 nm": 31, "550 nm": 27, "633 nm": 24, "650 nm": 23}, "permittivity_at_633_nm": {"ε1": 6.0, "ε2": 4.4}, "interband_ε2": {"0.5 eV": 8.5, "0.75 eV": 7.0, "1 eV": 6.0, "1.25 eV": 3.7, "1.5 eV": 2.6, "2 eV": 4.2, "3 eV": 7.4, "5 eV": 9.8}, "colour_CIELAB": {"L*": 59, "a*": -2, "b*": -7, "C*": 7}, "sunlight_absorbed_by_an_opaque_piece_percent": 61, "daylight_through_a_10_nm_film_percent": 56, "width_of_hyperbolic_range_eV": 0.0, "absorption_of_a_small_sphere_in_water_um2_per_um3": {"400 to 700 nm": 11, "700 to 1350 nm": 17}, "mean_interband_ε2_from_800_to_2500_nm": 5.2}, "structure": {"cell": {"a": 7.42, "b": 4.272, "c": 7.483, "beta": 109.11}, "sites": [["Y", "2m", 0.2702, 0, 0.7765], ["Y", "2n", 0.2551, 0.5, 0.231], ["Sb", "1a", 0, 0, 0], ["As", "1e", 0.5, 0.5, 0], ["Te", "1f", 0, 0.5, 0.5], ["Te", "1g", 0.5, 0, 0.5]], "relaxed_in": "r²SCAN+rVV10", "starting_structure": "a calculated one from the Alexandria database"}, "ground_state": {"method": "r²SCAN+rVV10", "program": "dft", "energy_above_hull_meV_per_atom": 18, "magnetic_order": "none"}, "notes_on_the_results": {"notes": ["The free electrons' plasma energy is 3.85 eV (4.1 along b, 4.0 at 3° from a and 3.4 nearly perpendicular to the ab plane). The plasmon is given for light polarised in the direction in which the crystal conducts best. With the transitions between bands, the lowest plasmon lies at 1.45 eV, where that polarisation's ε₁ rises through zero and ε₂, with the free electrons' part, is 1.9.", "Up to 8 eV, the mean ε₂ of the transitions between bands has a local peak of 10 at 4.6 eV. For light polarised in the direction in which the crystal conducts best, the ε₂ of the transitions between bands is already over 1 at 0.3 eV, the lowest energy that is looked at, so no onset is given. It is over 1 at the plasmon, so no clear window, in which it would stay under 1, opens there.", "At 633 nm, depending on the polarisation, the reflectance runs from 22 to 26%, a contrast of 4 points.", "Between 0.5 and 5 eV, a small sphere of it in water absorbs with its most prominent peak at 1.30 eV, where its cross-section for each volume is 38 μm² per μm³ and ε is −3.1 + 2.3i for the polarisation that absorbs most. The sphere's plasmon needs ε₁ near −3.5 and a small ε₂.", "From 5.51 eV to 5.64 eV, ε₁ is negative for one polarisation and positive for another, and that is the widest of several such stretches. But to count as hyperbolic it has to be larger in size than ε₂ in both, and no such range is 0.05 eV wide. Within that stretch it comes nearest at 5.56 eV, where ε is −0.37 + 10i perpendicular to the bc plane and 0.32 + 9.1i along c."]}, "run_times": {"this_property": ["r²SCAN+rVV10 single point with independent-particle optics (8 atoms, 250 k-points, 136 bands, k·p interpolation between the k-points): 44 s on 16 vCPUs (AMD EPYC)."]}}